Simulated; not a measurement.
{"formula": "C2H7Cl2MnNO2", "space_group": "C2/c", "property": "relaxed structure and formation energy", "method": {"name": "r²SCAN+U+rVV10 (U = 1.7 eV on Mn)", "program": "dft", "known_error": "On molecular and organic crystals with hydrogen in our tests, none with a Hubbard U, it put 14 formation energies 0.1 eV per atom below their measured enthalpies, and made volumes 5% too small, on average. Its competing phases and elements may have used any of our builds. Put on one zero, their energies agreed within 0.13 meV per atom in nine of ten, but about one magnetic run in fifty ended in another state."}, "notes": ["The hull is built from a list of measured and predicted phases of these elements, in the same method. Most of those were relaxed by a learned potential and then loosely by DFT, which in a few left the potential's cell as it was.", "The energies of the metals with a U, and of O₂, F₂ and Cl₂, each have a shift that is fitted to measured formation enthalpies.", "The formation energy leaves out zero-point energy, which matters with so much hydrogen, and in our tests those of compounds rich in N–H bonds lay 0.06 to 0.19 eV per atom below their measured enthalpies.", "An organic compound can lie far above the hull and still keep, since its bonds change only over high barriers.", "The groups are judged by their atoms' distances, and leave out bonds to metals.", "A label such as H1 counts that element's sites, in the structure's order.", "Our list of phases has no other structure of this formula, so none was compared.", "In our tests on oxides of divalent Mn or Ni, the gap in r²SCAN with a U was mostly too narrow, by up to 1.8 eV.", "r²SCAN+U+rVV10 can choose the wrong magnetic order, or give one to a crystal that really has none."], "structure": {"cell": {"a": 15.122, "b": 6.952, "c": 13.265, "beta": 107.24}, "sites": [["N", "8f", 0.0947, 0.1059, 0.4064], ["H", "8f", -0.0086, 0.2685, 0.8551], ["H", "8f", -0.0007, 0.4792, 0.3757], ["H", "8f", 0.024, 0.1032, 0.3914], ["H", "8f", 0.0663, 0.3624, 0.9735], ["H", "8f", 0.1165, -0.0171, 0.3758], ["H", "8f", 0.1141, 0.2288, 0.3737], ["H", "8f", 0.1255, 0.1091, 0.4862], ["Mn", "8f", 0.2473, 0.3561, 0.2471], ["C", "8f", 0.0384, 0.3868, 0.8886], ["C", "8f", 0.118, 0.3923, 0.8427], ["O", "8f", 0.1468, 0.4464, 0.3216], ["O", "8f", 0.1528, 0.2329, 0.8282], ["Cl", "8f", 0.1302, 0.1015, 0.1456], ["Cl", "8f", 0.1959, 0.3887, 0.6077]], "relaxed_in": "r²SCAN+U+rVV10 (U = 1.7 eV on Mn)", "before_relaxation": {"source": "a measured one from the Crystallography Open Database", "space_group": "C2/c", "cell": {"a": 15.191, "b": 7.044, "c": 13.603, "beta": 107.31}, "sites": [["N", "8f", 0.0996, 0.1062, 0.4113], ["H", "8f", 0.0044, 0.284, 0.8625], ["H", "8f", 0.0112, 0.4956, 0.377], ["H", "8f", 0.041, 0.107, 0.402], ["H", "8f", 0.0682, 0.371, 0.9651], ["H", "8f", 0.1147, 0.003, 0.3863], ["H", "8f", 0.1149, 0.203, 0.3812], ["H", "8f", 0.1277, 0.111, 0.4763], ["Mn", "8f", 0.2471, 0.3576, 0.2466], ["C", "8f", 0.0447, 0.3872, 0.8919], ["C", "8f", 0.1237, 0.3915, 0.8466], ["O", "8f", 0.1518, 0.4504, 0.3257], ["O", "8f", 0.1564, 0.233, 0.8308], ["Cl", "8f", 0.1281, 0.1033, 0.1519], ["Cl", "8f", 0.1934, 0.386, 0.6129]]}}, "values": {"formation_energy_eV_per_atom": -0.87, "energy_above_hull_meV_per_atom": 44, "band_gap_eV": 4.25, "gap_is_direct": true, "least_direct_gap_eV": 4.25, "density_g_per_cm3": 2.02, "volume_Å3_per_atom": 11.1, "magnetic_order": "antiferromagnetic", "kind_of_order_is_decided_in_this_method": true, "net_moment_μB_per_formula_unit": 0.0, "covalent_groups_of_non_metals_per_formula_unit": {"NH4": 1, "C2H3O2": 1}, "dimensions_of_bonding": 1, "is_polar": false, "nearest_neighbours_Å": {"N–H": 1.02, "H–C": 1.09, "C–O": 1.26, "Mn–O": 2.13, "H–Cl": 2.24, "Mn–Cl": 2.51}, "neighbours": {"N": "4 H (1 at 1.02, 1 at 1.03 and 2 at 1.04 Å)", "H1, H2 and H4": "1 C at 1.09 Å", "H3": "1 N at 1.03 Å, facing 1 Cl at 2.24 Å (N–H···Cl 178°)", "H5 and H6": "1 N at 1.04 Å, facing 1 O at 1.78 to 1.79 Å (N–H···O 178°)", "H7": "1 N at 1.02 Å, facing 1 Cl at 2.55 Å (N–H···Cl 130°)", "Mn": "2 O at 2.13 and 2.14 Å (180° apart) and 4 Cl at 2.51 to 2.61 Å [MnO₂Cl₄ octahedron, angles 87 to 95°]", "C1": "3 H at 1.09 Å and 1 C at 1.50 Å", "C2": "2 O at 1.26 and 1.27 Å (124° apart) and 1 C at 1.50 Å", "O1 and O2": "1 C at 1.26 to 1.27 Å and 1 Mn at 2.13 to 2.14 Å (C–O–Mn 135°)", "Cl1": "1 H at 2.24 Å (bonded to another atom) and 2 Mn at 2.58 and 2.61 Å (Mn–Cl–Mn 84°)", "Cl2": "2 Mn at 2.51 and 2.52 Å (87° apart)"}, "shortest_distances_of_other_pairs_Å": {"Mn–Mn": 3.48}, "lowest_mixture_of_other_formulas": [{"formula": "NH4Cl", "space_group": "P-43m", "share_of_atoms": 0.4, "formation_energy_eV_per_atom": -0.687, "structure_is_from": "the Materials Project"}, {"formula": "Mn(OH)Cl", "space_group": "P2_1/c", "share_of_atoms": 0.267, "formation_energy_eV_per_atom": -1.583, "structure_is_by_analogy": true}, {"formula": "H2O", "space_group": "R-3", "share_of_atoms": 0.2, "formation_energy_eV_per_atom": -1.085, "structure_is_from": "the Materials Project"}, {"formula": "C", "share_of_atoms": 0.133}], "energy_above_that_mixture_meV_per_atom": 44}, "measured": ["Measured at 293 K: a = 15.191 Å, b = 7.044 Å, c = 13.603 Å and β = 107.31° (Martin et al., Inorganic Chemistry, 2004; COD 4311040). The relaxed volume is 4.2% smaller. In the measured cell, the relaxed fractional coordinates put every atom but H within 0.11 Å of its measured place, and every H within 0.26 Å. A measured place of H is often rough, above all where it was found with X-rays, which hardly see H and put it too near the atom that it is bonded to.", "Measured: volume 11.58 Å³/atom (293 K, diffraction)."], "notes_on_the_results": {"notes": ["DFT reaches this structure both by itself and after a learned potential has taken the relaxation's first steps. No distortion of lower symmetry was looked for, except any that an order of spins or orbitals brings, so the crystal may be unstable against one.", "Through its 2 O and 4 Cl, Mn shares edges with 2 Mn. That count leaves out N and C.", "The strongest bonds, judged by their lengths, form chains and separate NH₄ groups, and the shortest contact between those is H–O at 1.78 Å. Between atoms other than H it is N–O at 2.82 Å.", "The formation energy is relative to N₂ molecules, H₂ molecules, Mn's fitted energy, graphite, O₂'s fitted energy and Cl₂'s fitted energy.", "The relaxed crystal is itself among the listed phases, and the Materials Project or the COD lists a sample in its space group.", "Occupations of the d shells' natural orbitals, out of 1 for each spin, with U = 1.7 eV on Mn: Mn, majority 1.00 × 3, 0.99 × 2 and minority 0.10, 0.08, 0.02 × 3.", "The band gap is direct, at the zone-boundary point k = (0.5, 0.5, −0.5). Here k is in the reciprocal axes of the conventional cell."]}, "run_times": {"relaxation_and_ground_state": ["The learned potential PET-OMat, first guess at the structure, which DFT may not use (60 atoms): 18 s on 4 vCPUs (Intel Xeon).", "r²SCAN+U+rVV10 single point, 20 runs (spin-polarised): from 10 s (60 atoms, 24 k-points, light settings) to 57 s (60 atoms, 25 k-points, light settings) on 16 vCPUs, summing to 8.8 min.", "r²SCAN+U+rVV10 relaxation, 6 runs (60 atoms, spin-polarised): from 24 s (25 k-points, 2 steps) to 2.4 min (64 k-points, 5 steps) on 16 vCPUs (AMD EPYC), summing to 6.3 min.", "r²SCAN+U+rVV10 single point with band energies, 2 runs (60 atoms, 64 k-points, spin-polarised): 63 s (bands at 17 k-points) and 2.0 min (bands at 52 k-points) on 16 vCPUs (AMD EPYC).", "Together these used 4.9 vCPU-hours."]}}